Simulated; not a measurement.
{"formula": "BaCoOS", "space_group": "Cmcm", "property": "refractive index and optical absorption", "method": {"name": "r²SCAN by independent particles, moved to HSE06's gap, without excitons, local fields, phonons or spin–orbit coupling", "program": "dft", "known_error": "We have no test on magnets, and in our tests on 54 other crystals with direct gaps over 1.2 eV, it missed the refractive index measured below the gap by 3% on average."}, "notes": ["The onsets share the error of HSE06's gap. In our tests on 44 magnetic insulators of 3d metals, HSE06 missed the measured gap, mostly an edge of absorption, by 0.7 eV on average, and was usually too wide.", "The remaining notes are on the crystal's structure and ground state.", "r²SCAN can choose the wrong magnetic order, or give one to a crystal that really has none.", "r²SCAN puts the magnetic metals Cr, Fe and Co too low in energy beside many of their compounds, so this crystal's energy above the hull may be too high."], "caution": "Some of these results are doubtful; see the notes after them.", "values": {"refractive_index_at_long_wavelengths": 2.22, "electronic_permittivity": 4.92, "refractive_index_at_589_nm": 2.32, "refractive_index_at_589_nm_by_polarisation": {"along a": 2.4, "along b": 2.3, "along c": 2.27}, "birefringence_at_long_wavelengths": 0.106, "birefringence_at_589_nm": 0.127, "abbe_number": 14, "onset_of_direct_absorption_at_1_per_μm_eV": 3.33, "onset_above_band_gap_eV": 0.21, "onset_of_direct_absorption_at_10_per_μm_eV": 3.53, "direct_absorption_at_589_nm_per_μm": 0, "efficiency_of_an_ideal_solar_cell_0.5_μm_thick_by_direct_absorption_percent": 2.1}, "structure": {"cell": {"a": 3.961, "b": 12.708, "c": 6.089}, "sites": [["Ba", "4c", 0, 0.386, 0.25], ["Co", "4c", 0, 0.0939, 0.25], ["O", "4a", 0, 0, 0], ["S", "4c", 0, 0.6874, 0.25]], "relaxed_in": "r²SCAN", "starting_structure": "a calculated one from the Materials Project"}, "ground_state": {"method": "r²SCAN", "program": "dft", "energy_above_hull_meV_per_atom": 15, "magnetic_order": "antiferromagnetic"}, "notes_on_the_results": {"notes": ["Every transition is moved up by 1.88 eV, which makes the least direct gap 3.22 eV, as in HSE06. The band gap in HSE06 is 3.12 eV, and without phonons nothing is absorbed between the two.", "The transition across r²SCAN's least direct gap is forbidden or nearly so: its Kane energy 2|p|²/m is under 0.01 eV. No transition at that point up to 3.0 eV higher has a mean Kane energy of 1 eV.", "Some polarisation reaches 1 per μm at 3.31 eV, and at 3.44 eV all of them do, a spread of 0.13 eV. By axis, it is first reached at 3.32 eV along a, 3.43 eV along b and 3.31 eV along c.", "Up to 10 eV, the mean ε₂, smoothed, has peaks of 4.1 at 3.7 eV, 5.7 at 5.0 eV, 5.2 at 8.0 eV and 6.5 at 9.5 eV.", "Sunlight (AM1.5G) offers 1.3 mA/cm² above the band gap of 3.12 eV, of which a film 500 nm thick on a mirror, with no reflection at its front, absorbs 0.8 by direct transitions. With only the radiative loss of a perfect absorber with that gap, a film's efficiency would be 2.1%. That is as uncertain as the absorption near the edge.", "The shift exceeds the gap that it corrects, so the strength of the absorption near the edge is uncertain. Where that absorption is strong, the index is uncertain too, even at long wavelengths. In a magnet one shift for all transitions is crude, and those within an ion's own shell, which colour many such crystals, are missing.", "The order of its spins splits polarisations that the given structure makes alike, so the spread of the onsets is unsure, and the birefringence may owe something to that order.", "The remaining notes are on the crystal's structure and ground state.", "Without a U, the gap in r²SCAN of a compound with moments on an open d shell can be several times too narrow."]}, "run_times": {"this_property": ["HSE06 single point with band energies (16 atoms, 24 k-points, bands at 7 k-points, spin-polarised): 33 s on 16 vCPUs (AMD EPYC).", "r²SCAN single point with independent-particle optics, 2 runs (16 atoms, 120 k-points, spin-polarised): 23 s (1 k-point for the optics, 63 empty bands) and 9.1 min (100 empty bands) on 16 vCPUs (AMD EPYC).", "Together these used 2.7 vCPU-hours."]}}